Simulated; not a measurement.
{"series": "Guests put into the same voids of amorphous WN, in which only the guest changes", "guest": "Re", "host": "amorphous WN", "what": "One extra Re atom, put in turn into each cell's roomiest void and the roomiest that lies 4.5 Å or more from that, and the lowest way that was found out of the place in which it comes to rest. That can be the site of a host atom, which it has pushed away. These are single hops, often uphill or with neighbours moving too, and not a path across the film.", "method": "Plane-wave PAW DFT in our DFT code, in neutral cells at the host's own lattice, with a Gaussian smearing of 0.1 eV and no vibrational terms. r²SCAN relaxed the atoms to about 0.025 eV/Å, and ran climbing-image elastic bands to 0.06, at the one k-point (¼, ¼, ¼) and without the program's default test that a top has only one unstable direction. Its energies are single points with a search for lower electronic states, on a shifted 2×2×2 mesh, with a smooth cutoff centred on 510 eV, and are extrapolated to no smearing. PBEsol and RPBE have the same structures, scaled to the host's volume in that functional, with no relaxation or search of their own, so a very low barrier can come out negative. They start from r²SCAN's state, or for a foreign guest from V to Ni afresh, with a moment on it.", "search": "The learned potential PET-MAD-S 1.6 let the guest fall, up to six times, to any lower state that it found within 2 Å or behind a barrier under 0.3 eV. It then pulled it in up to 16 directions until it rested in a well 2 Å or more away, and relaxed up to six of those paths. r²SCAN ran up to four of the lowest. From r²SCAN's start, another learned potential then made bands to up to 32 points around the guest, and r²SCAN ran up to three of the lowest. Where r²SCAN met a lower start, both searches proposed again from there, for up to six rounds in all. r²SCAN's lowest band from the last start that moves the guest 1.8 Å or more is given, with any that ends in a well preferred. In 1 of the voids a like guest's result pointed to a much lower path or site, so its path, or its whole structure with this guest in its place, was tried too, with more rounds from any lower start. ", "definitions": "The solution energy is the cell's with the guest, less the host's and that of an atom of the guest's element. Where the host relaxed to a lower state once the guest was taken out, that state is the reference (host_settled_by_eV). The barrier is the path's top over its start, and the top over the element is the sum of those two. Any settling of the glass along the path counts in its top and end. An element's reference is its crystal, relaxed in each functional: hexagonal close-packed Re. A rate is (kT/h) exp(−barrier/kT), with that prefactor assumed, for a guest that is already at the start. It ignores the hop back, and so is no rate of diffusion. Neighbours lie within 0.45 Å of the sum of the two covalent radii. Charges and volumes are Bader's, and are null where the program warned of unstable basins at or beside the guest, and for Be, whose charges proved erratic. Moments are Hirshfeld's, and in a host that is otherwise no magnet a small one on the cell alone may be an artefact. atoms_near lists those within 3.6 Å of the guest, by their x, y and z from it in Å. band is at the one k-point, and gives each image's distance of the guest from its start in Å, and its energy in eV. Of the other bands, an unfinished one was usually stopped as too high, so its top is no saddle, and one to no well ends under 0.05 eV below its top. band's_warnings are the program's own codes. estimated_change_at_a_relaxed_volume_eV comes from the pressures and the bulk modulus, and isn't included in any value.", "lab_check": "This missed its check. It rests on three loose measurements of Cu's activation energy, with a mark of 25% on average. The last probably includes the energy of solution, and our mean top over the element is 58% under it. We found no value that we could use for amorphous Ta–N, Ta–Si–N, Ti–Si–N, W–N or a carbide. In 32 scored cases in metallic glasses the same barrier was on average 53% off, and too low in all. So these single hops' barriers and rates shouldn't be taken for those of long-range diffusion. No solution energy was checked.", "known_errors": "Sites differ, so in nitrides and carbides a case's mean solution energy has a standard error of about 0.24 eV (34% of its typical size), and its mean barrier one of 0.23 eV (18%). In other hosts those are 0.16 eV (26%) and 0.18 eV (16%). A missed path leaves a barrier too high, and a missed site leaves a solution energy too high and usually its barrier too low. A settling of the glass that no run exposed counts as binding, and leaves a solution energy too low. The later rounds of the search lowered the first round's top by over 0.1 eV in 161 of 791 voids. In 5% of hops the motion across the top is chiefly the host's, so the barrier of the guest's own step may differ. In 15 cases, a search twice as hard from another seed moved 90 solution energies by a mean of 0.24 eV (31% of their mean size): 22 down and 14 up by over 0.1 eV, and at worst by 2.0. It moved 88 barriers by a mean of 0.29 eV (22% of their mean size): 22 down and 24 up by over 0.1 eV, and at worst by 2.5. It moved those 15 cases' mean barriers by a mean of 0.16 eV (12% of their mean size). Going from the one k-point to the mesh moved 1309 barriers of voids and vacancies by a mean of 0.05 eV (5% of their mean size), and a 3×3×3 mesh then moved 16 voids' barriers by a mean of 0.02 eV (1% of their mean size). VASP's r²SCAN, on the same structures, differed from 23 barriers by a mean of 0.005 eV (0.5% of their mean size). The test of a top's order left 13 voids' barriers unchanged, 12 of them in metallic glasses. Three more, in trial cells of nitrides, gave no comparison, as the repeat found a lower start. No larger cell was tried.", "the_host": {"cells": "3 periodic cells with no surface, chosen from four or five for a low energy and no strong Bragg peak, though so small a cell can be partly ordered or demixed. Learned potentials quenched them from the melt (NEP89, under 1 GPa, at about 200 and 500 K/ps; PET-MAD-S 1.6 at about 300 K/ps), with springs to keep hot anions from pairing. The learned PET-MAD-S 1.6 annealed each briefly and kept whichever of 360 or more local disturbances, swaps of unlike atoms among them, lowered it, and r²SCAN relaxed it to about zero stress. Such a glass can still settle further, and a deposited film can be more porous, less pure or crystalline.", "atoms_in_a_cell": {"N": 56, "W": 56}, "in_r²SCAN_without_spin": {"density_g_cm3": 14.01, "one_cell's_rough_bulk_modulus_GPa": 280, "states_at_the_Fermi_level_per_eV_and_atom": 0.3, "mean_Bader_charges_e": {"N": -1.47, "W": 1.47}}}, "over_the_voids": {"solution_energy_eV": {"count": 6, "mean": {"r²SCAN": 0.94, "PBEsol": 0.51, "RPBE": 1.1}, "r²SCAN's_range": [-0.73], "r²SCAN's_standard_error": 0.4, "methods'_agreement_beyond_0.05_eV": {"on_each_member's_sign": {"agree": 6, "disagree": 0}, "on_each_pair's_order": {"agree": 14, "disagree": 0, "too_close_to_tell": 1}}}, "barrier_eV": {"count": 6, "r²SCAN's_range": [2.34], "r²SCAN's_standard_error": 0.2, "methods'_agreement_beyond_0.05_eV": {"on_each_member's_sign": {"agree": 6, "disagree": 0}, "on_each_pair's_order": {"agree": 12, "disagree": 1, "too_close_to_tell": 2}}}, "top_over_the_element_eV": {"count": 6, "mean": {"r²SCAN": 2.64, "PBEsol": 2.21, "RPBE": 2.79}, "r²SCAN's_range": [1.61], "r²SCAN's_standard_error": 0.25, "methods'_agreement_beyond_0.05_eV": {"on_each_member's_sign": {"agree": 6, "disagree": 0}, "on_each_pair's_order": {"agree": 12, "disagree": 1, "too_close_to_tell": 2}}}}, "voids": [{"cell": 1, "solution_energy_eV": {"r²SCAN": 1.33, "PBEsol": 0.95, "RPBE": 1.47}, "end_over_start_eV": {"r²SCAN": 1.4, "PBEsol": 1.43, "RPBE": 1.52}, "log10_of_the_hop's_rate_per_s": {"100 °C": {"r²SCAN": -11.9, "PBEsol": -12.2, "RPBE": -14.4, "spread": 2.5}, "400 °C": {"r²SCAN": -0.6, "PBEsol": -0.7, "RPBE": -2.0, "spread": 1.4}}, "in_r²SCAN": {"start's_distance_from_the_void_Å": 0.7, "at_the_start": {"neighbours": {"N": {"count": 4, "shortest_Å": 2.03, "mean_Å": 2.06}, "W": {"count": 9, "shortest_Å": 2.73, "mean_Å": 2.96}}, "charge_e": 0.9, "volume_Å³": 14.1, "moment_μB": 0.0}, "host_atoms_displaced_over_1_Å_at_the_start": {}, "rise_in_the_cell's_pressure_on_insertion_GPa": 1.67, "estimated_change_at_a_relaxed_volume_eV": {"solution_energy": -0.04, "barrier": 0.04}, "at_the_top": {"neighbours": {"N": {"count": 5, "shortest_Å": 1.89, "mean_Å": 2.07}, "W": {"count": 6, "shortest_Å": 2.57, "mean_Å": 3.08}}, "charge_e": 1.73, "volume_Å³": 12.3, "moment_μB": 0.0}, "moving_most_across_the_top": "the guest", "at_the_end": {"neighbours": {"N": {"count": 4, "shortest_Å": 1.93, "mean_Å": 1.99}, "W": {"count": 7, "shortest_Å": 2.6, "mean_Å": 3.0}}, "charge_e": 1.19, "volume_Å³": 14.3, "moment_μB": 0.0}, "jump_Å": 2.74, "neighbours_left_behind": 10, "other_atoms_that_moved_over_1_Å": [], "band": [[0.0, 0.0], [0.6, 0.41], [1.0, 1.66], [0.9, 1.62], [1.3, 1.57], [1.3, 1.31], [1.9, 1.78], [2.7, 0.9], [2.7, 1.3]], "band's_warnings": ["neb_end_point"], "other_bands'_tops_eV": ["2.27", "2.13 (unfinished)", "2.15 (unfinished)", "2.37 (unfinished)", "2.44 (unfinished)"], "moved_with_spin": false, "rise_in_the_cell's_pressure_from_start_to_top_GPa": -1.48}}, {"cell": 1, "barrier_eV": {"PBEsol": 1.38, "RPBE": 1.35}, "end_over_start_eV": {"RPBE": 0.38}, "log10_of_the_hop's_rate_per_s": {"100 °C": {"r²SCAN": -2.9, "PBEsol": -5.8, "RPBE": -5.4, "spread": 2.9}, "400 °C": {"r²SCAN": 4.4, "PBEsol": 2.8, "RPBE": 3.0, "spread": 1.6}}, "host_settled_by_eV": {"r²SCAN": 0.02}, "in_r²SCAN": {"start's_distance_from_the_void_Å": 0.5, "at_the_start": {"neighbours": {"N": {"count": 3, "shortest_Å": 2.03, "mean_Å": 2.08}, "W": {"count": 9, "shortest_Å": 2.66, "mean_Å": 2.9}}, "charge_e": 0.64, "volume_Å³": 14.5, "moment_μB": 0.0}, "host_atoms_displaced_over_1_Å_at_the_start": {"N": 1}, "rise_in_the_cell's_pressure_on_insertion_GPa": 0.99, "estimated_change_at_a_relaxed_volume_eV": {"solution_energy": -0.02, "barrier": 0.0}, "at_the_top": {"neighbours": {"N": {"count": 5, "shortest_Å": 1.87, "mean_Å": 2.21}, "W": {"count": 6, "shortest_Å": 2.59, "mean_Å": 2.97}}, "charge_e": 1.23, "volume_Å³": 13.8, "moment_μB": 0.0}, "moving_most_across_the_top": "the guest", "at_the_end": {"neighbours": {"N": {"count": 5, "shortest_Å": 1.91, "mean_Å": 2.17}, "W": {"count": 8, "shortest_Å": 2.54, "mean_Å": 3.15}}, "charge_e": 1.22, "volume_Å³": 13.8, "moment_μB": 0.0}, "jump_Å": 2.45, "neighbours_left_behind": 7, "other_atoms_that_moved_over_1_Å": ["W 2.1"], "band": [[0.0, 0.0], [0.5, 0.27], [0.9, 0.0], [1.0, 0.28], [1.2, 0.6], [1.5, 0.85], [1.9, 1.22], [2.2, 0.81], [2.4, 0.28], [2.5, 0.08]], "other_bands'_tops_eV": ["1.22", "1.58 (unfinished)", "1.59 (unfinished)", "1.60 (unfinished)", "1.74 (unfinished)"], "moved_with_spin": false, "rise_in_the_cell's_pressure_from_start_to_top_GPa": 0.12}}, {"cell": 2, "doubts": ["Some of these results are doubtful; see the notes after them."], "solution_energy_eV": {"r²SCAN": 1.66, "PBEsol": 1.29, "RPBE": 1.85}, "barrier_eV": {"r²SCAN": 1.45, "PBEsol": 1.53, "RPBE": 1.35}, "top_over_the_element_eV": {"r²SCAN": 3.11, "PBEsol": 2.82, "RPBE": 3.2}, "end_over_start_eV": {"r²SCAN": 0.69, "PBEsol": 0.66, "RPBE": 0.55}, "log10_of_the_hop's_rate_per_s": {"100 °C": {"r²SCAN": -6.6, "PBEsol": -7.8, "RPBE": -5.3, "spread": 2.5}, "400 °C": {"r²SCAN": 2.3, "PBEsol": 1.7, "RPBE": 3.0, "spread": 1.3}}, "host_settled_by_eV": {"r²SCAN": 1.24}, "in_r²SCAN": {"start's_distance_from_the_void_Å": 0.4, "at_the_start": {"neighbours": {"N": {"count": 5, "shortest_Å": 2.05, "mean_Å": 2.21}, "W": {"count": 8, "shortest_Å": 2.6, "mean_Å": 2.93}}, "charge_e": 0.96, "volume_Å³": 13.7, "moment_μB": 0.0}, "host_atoms_displaced_over_1_Å_at_the_start": {"W": 1}, "rise_in_the_cell's_pressure_on_insertion_GPa": 0.91, "estimated_change_at_a_relaxed_volume_eV": {"solution_energy": 0.0, "barrier": -0.01}, "at_the_top": {"neighbours": {"N": {"count": 4, "shortest_Å": 2.01, "mean_Å": 2.23}, "W": {"count": 7, "shortest_Å": 2.54, "mean_Å": 2.88}}, "charge_e": 0.6, "volume_Å³": 16.3, "moment_μB": 0.0, "atoms_near": "N 0.92 -1.58 -0.82; N -1.85 -0.94 -0.07; N -1.22 1.72 0.66; W 1.68 0.02 -1.91; W -0.50 -2.55 0.38; N 0.66 1.81 -1.79; W 0.44 2.64 0.12; W 2.36 -1.47 0.52; W -2.63 0.47 1.32; N 2.15 -0.44 2.26; W 2.85 1.12 0.84; W -0.69 0.91 -3.11; N -0.27 -2.26 2.43; N -2.41 0.96 -2.15; N 0.03 0.81 3.32; N 3.36 0.04 -0.84; N -1.25 -1.47 -3.03"}, "moving_most_across_the_top": "the guest", "at_the_end": {"neighbours": {"N": {"count": 4, "shortest_Å": 1.96, "mean_Å": 2.12}, "W": {"count": 6, "shortest_Å": 2.61, "mean_Å": 2.8}}, "charge_e": 0.91, "volume_Å³": 15.0, "moment_μB": 0.0}, "jump_Å": 2.23, "neighbours_left_behind": 7, "other_atoms_that_moved_over_1_Å": [], "band": [[0.0, 0.0], [0.4, 0.05], [0.6, 0.86], [0.8, 1.27], [1.3, 1.38], [1.8, 0.83], [2.2, 0.57], [2.2, 0.6]], "band's_warnings": ["neb_end_point"], "other_bands'_tops_eV": ["1.38", "1.38", "1.42", "1.44", "1.47"], "proposed_paths_that_gave_no_band": 1, "moved_with_spin": false, "rise_in_the_cell's_pressure_from_start_to_top_GPa": 0.54}, "notes_on_the_results": {"doubts": ["The host settled by 1.2 eV around this guest, so its cell is no longer quite the one that other guests met."]}}, {"cell": 2, "solution_energy_eV": {"r²SCAN": 0.42, "PBEsol": 0.06, "RPBE": 0.79}, "end_over_start_eV": {"PBEsol": 1.69, "RPBE": 1.54}, "log10_of_the_hop's_rate_per_s": {"100 °C": {"r²SCAN": -16.3, "PBEsol": -14.4, "RPBE": -13.7, "spread": 2.6}, "400 °C": {"r²SCAN": -3.0, "PBEsol": -2.0, "RPBE": -1.6, "spread": 1.4}}, "in_r²SCAN": {"start's_distance_from_the_void_Å": 0.8, "at_the_start": {"neighbours": {"N": {"count": 3, "shortest_Å": 2.04, "mean_Å": 2.1}, "W": {"count": 8, "shortest_Å": 2.67, "mean_Å": 2.88}}, "charge_e": 0.54, "volume_Å³": 15.3, "moment_μB": 0.0}, "host_atoms_displaced_over_1_Å_at_the_start": {}, "rise_in_the_cell's_pressure_on_insertion_GPa": -0.2, "estimated_change_at_a_relaxed_volume_eV": {"solution_energy": 0.0, "barrier": -0.01}, "at_the_top": {"neighbours": {"N": {"count": 5, "shortest_Å": 2.02, "mean_Å": 2.18}, "W": {"count": 7, "shortest_Å": 2.5, "mean_Å": 3.03}}, "charge_e": 1.1, "volume_Å³": 14.5, "moment_μB": 0.0}, "moving_most_across_the_top": "the guest", "at_the_end": {"neighbours": {"N": {"count": 5, "shortest_Å": 2.01, "mean_Å": 2.13}, "W": {"count": 7, "shortest_Å": 2.51, "mean_Å": 2.95}}, "charge_e": 1.25, "volume_Å³": 13.3, "moment_μB": 0.0}, "jump_Å": 2.4, "neighbours_left_behind": 5, "other_atoms_that_moved_over_1_Å": ["W 1.4", "W 1.2"], "band": [[0.0, 0.0], [0.0, 0.22], [0.2, 0.73], [0.9, 2.28], [1.2, 1.94], [1.4, 2.04], [1.4, 1.09], [1.6, 1.32], [1.8, 1.61], [2.3, 2.24], [2.4, 2.06]], "band's_warnings": ["neb_end_point"], "other_bands'_tops_eV": ["2.38", "2.56 (unfinished)", "2.62 (unfinished)", "2.89 (unfinished)", "2.97 (unfinished)", "3.54 (unfinished)"], "moved_with_spin": false, "rise_in_the_cell's_pressure_from_start_to_top_GPa": 0.84}}, {"cell": 3, "doubts": ["Some of these results are doubtful; see the notes after them."], "solution_energy_eV": {"r²SCAN": 1.0, "PBEsol": 0.59, "RPBE": 1.21}, "barrier_eV": {"r²SCAN": 1.27, "PBEsol": 1.02, "RPBE": 1.13}, "top_over_the_element_eV": {"r²SCAN": 2.27, "PBEsol": 1.61, "RPBE": 2.34}, "end_over_start_eV": {"r²SCAN": 0.05, "PBEsol": 0.54, "RPBE": -0.15}, "log10_of_the_hop's_rate_per_s": {"100 °C": {"r²SCAN": -4.2, "PBEsol": -0.9, "RPBE": -2.4, "spread": 3.3}, "400 °C": {"r²SCAN": 3.7, "PBEsol": 5.5, "RPBE": 4.7, "spread": 1.8}}, "in_r²SCAN": {"start's_distance_from_the_void_Å": 1.4, "at_the_start": {"neighbours": {"N": {"count": 4, "shortest_Å": 2.0, "mean_Å": 2.03}, "W": {"count": 8, "shortest_Å": 2.65, "mean_Å": 3.01}}, "charge_e": 1.07, "volume_Å³": 13.7, "moment_μB": 0.0, "atoms_near": "N -1.03 1.00 -1.40; N -0.80 -1.55 1.03; N 1.78 -0.78 -0.62; N -1.37 1.08 1.11; W 0.30 1.68 2.03; W 2.51 0.31 1.01; W -1.53 -2.19 -0.74; W 0.06 -0.90 2.77; W 0.85 -1.74 -2.22; W -1.10 2.74 -0.27; N -3.00 -0.57 -0.60; N -1.09 -1.32 -2.67; N 2.04 2.36 0.86; N 0.76 3.14 -1.02; N 1.25 0.27 -3.15; W -3.26 0.78 1.00; W -0.90 0.65 -3.40"}, "host_atoms_displaced_over_1_Å_at_the_start": {}, "rise_in_the_cell's_pressure_on_insertion_GPa": 0.67, "estimated_change_at_a_relaxed_volume_eV": {"solution_energy": -0.01, "barrier": -0.01}, "at_the_top": {"neighbours": {"N": {"count": 4, "shortest_Å": 1.94, "mean_Å": 2.05}, "W": {"count": 8, "shortest_Å": 2.62, "mean_Å": 2.99}}, "charge_e": 0.95, "volume_Å³": 14.6, "moment_μB": 0.0}, "moving_most_across_the_top": "W, 2.6 Å from the guest", "at_the_end": {"neighbours": {"N": {"count": 3, "shortest_Å": 2.06, "mean_Å": 2.11}, "W": {"count": 8, "shortest_Å": 2.42, "mean_Å": 2.82}}, "charge_e": 0.38, "volume_Å³": 14.7, "moment_μB": 0.0}, "jump_Å": 3.3, "neighbours_left_behind": 9, "other_atoms_that_moved_over_1_Å": ["W 2.3", "N 1.0"], "band": [[0.0, 0.0], [0.2, 0.12], [0.9, 1.02], [1.3, 1.34], [1.4, 0.96], [1.4, 0.51], [1.5, 0.1], [1.9, -0.03], [2.5, -0.33], [2.8, 0.25], [3.3, 0.23]], "band's_warnings": ["neb_end_point"], "other_bands'_tops_eV": ["2.06 (unfinished)", "2.36 (unfinished)", "4.67 (unfinished)"], "moved_with_spin": false, "rise_in_the_cell's_pressure_from_start_to_top_GPa": 0.26}, "notes_on_the_results": {"doubts": ["Between its ends the band dips 0.3 eV below both, so the barrier isn't that of leaving the lowest state on the way."]}}, {"cell": 3, "solution_energy_eV": {"r²SCAN": -0.73, "PBEsol": -1.18, "RPBE": -0.73}, "barrier_eV": {"r²SCAN": 2.34, "PBEsol": 2.41, "RPBE": 2.38}, "top_over_the_element_eV": {"r²SCAN": 1.61, "PBEsol": 1.23, "RPBE": 1.64}, "end_over_start_eV": {"r²SCAN": 1.98, "PBEsol": 1.78, "RPBE": 1.85}, "log10_of_the_hop's_rate_per_s": {"100 °C": {"r²SCAN": -18.7, "PBEsol": -19.7, "RPBE": -19.2, "spread": 1.0}, "400 °C": {"r²SCAN": -4.3, "PBEsol": -4.9, "RPBE": -4.6, "spread": 0.6}}, "in_r²SCAN": {"start's_distance_from_the_void_Å": 0.6, "at_the_start": {"neighbours": {"N": {"count": 3, "shortest_Å": 2.01, "mean_Å": 2.04}, "W": {"count": 9, "shortest_Å": 2.52, "mean_Å": 3.05}}, "charge_e": 0.61, "volume_Å³": 16.5, "moment_μB": 0.0}, "host_atoms_displaced_over_1_Å_at_the_start": {"N": 3, "W": 1}, "rise_in_the_cell's_pressure_on_insertion_GPa": 2.46, "estimated_change_at_a_relaxed_volume_eV": {"solution_energy": -0.09, "barrier": 0.03}, "at_the_top": {"neighbours": {"N": {"count": 4, "shortest_Å": 1.93, "mean_Å": 2.04}, "W": {"count": 7, "shortest_Å": 2.51, "mean_Å": 3.08}}, "charge_e": 1.25, "volume_Å³": 14.0, "moment_μB": 0.0}, "moving_most_across_the_top": "the guest", "at_the_end": {"neighbours": {"N": {"count": 4, "shortest_Å": 1.98, "mean_Å": 2.08}, "W": {"count": 7, "shortest_Å": 2.65, "mean_Å": 2.92}}, "charge_e": 0.91, "volume_Å³": 14.7, "moment_μB": 0.0}, "jump_Å": 2.38, "neighbours_left_behind": 8, "other_atoms_that_moved_over_1_Å": [], "band": [[0.0, 0.0], [0.1, 0.62], [0.2, 0.84], [0.2, 0.9], [0.1, 0.65], [0.2, 0.6], [0.9, 2.0], [1.3, 2.38], [2.4, 1.14], [2.4, 1.22], [2.4, 1.98]], "band's_warnings": ["neb_end_point"], "other_bands'_tops_eV": ["2.55 (unfinished)", "3.10 (unfinished)", "3.55 (unfinished)", "4.76 (unfinished)"], "moved_with_spin": false, "rise_in_the_cell's_pressure_from_start_to_top_GPa": -0.41}}], "run_times": ["a search for paths on the learned potential PET-MAD-S 1.6 (113 atoms): 7,306 s on 16 vCPUs (AMD EPYC).", "r²SCAN relaxations and elastic bands in our DFT code, for a guest in a void, 14 runs (113 atoms): 796 to 6,250 s each on 16 vCPUs (AMD EPYC, AMD EPYC 9755, AMD EPYC 9R45, Intel Xeon, Intel Xeon 6975P-C).", "searches for saddles and their ends with a learned potential, and not DFT, 11 runs (113 atoms): 98 to 250 s each on one shared H100.", "searches for lower electronic states, and single points in r²SCAN, PBEsol and RPBE, in our DFT code, 2 runs (113 atoms): 1,798 to 3,060 s each on 16 vCPUs (AMD EPYC, Intel Xeon).", "a search for paths on the learned potential PET-MAD-S 1.6, 3 runs (113 atoms): 2,392 to 4,525 s each on 4 vCPUs (AMD EPYC).", "searches for lower electronic states, and single points in r²SCAN, PBEsol and RPBE, in our DFT code, 8 runs (112 to 113 atoms): 30 to 91 s each on one H100.", "r²SCAN relaxations and elastic bands in our DFT code, for a guest in a void, 7 runs (113 atoms): 35 to 200 s each on one H100.", "r²SCAN relaxation of an element's crystal in our DFT code (2 atoms): 13 s on 8 vCPUs (AMD EPYC).", "PBEsol relaxation of an element's crystal in our DFT code (2 atoms): 9 s on 8 vCPUs (AMD EPYC).", "RPBE relaxation of an element's crystal in our DFT code (2 atoms): 10 s on 8 vCPUs (AMD EPYC).", "searches for lower electronic states, and single points in r²SCAN, PBEsol and RPBE, in our DFT code (112 atoms): 30 s on one H200."]}